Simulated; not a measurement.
{"formula": "Y2Ru2Ir3B4", "space_group": "Fmmm", "property": "orbital make-up of the electronic states", "method": {"name": "r²SCAN, with Löwdin's projections of the states", "program": "our DFT code", "known_error": "In our tests on 61 crystals, our DFT code and VASP agreed within 0.05 eV on a centre and 1 point on a share nine times in ten, but another choice of orbitals often changes a share by 10 to 60% of itself, and typically moves a centre by 0.1 eV, or by 0.3 for an early metal's d and 0.7 for a metal's p."}, "notes": ["Our DFT code projects the states on free atoms' orbitals, made orthogonal by Löwdin's method, and our own script averages over energy, so counts and shares are approximate.", "A shell's centre is the mean energy of the middle 80% of its filled states, over all its element's atoms, and its marks are the means around their 10% and 90% points. Its count includes its share of the bonds, so a formally empty shell has one too.", "Energies are from the Fermi level, and states are counted down to −12 eV, or −17 for Y 4d and B 2p. A shell may have gaps between its marks, so its centre is a mean and needn't be a level. Weight in a distant band can pull a mark far out, and the centre too.", "Densities of states are of both spins, and are converged to about 5%, except beside narrow peaks and in dips. Those at the Fermi level are averaged over about 0.1 eV, so beside a steep edge they take in its tail.", "The rest of the states lies in shells that aren't named, such as most elements' outer s, or in no orbital, as between the atoms. Most metals' empty p shells aren't projected on, so their neighbours' counts and shares take in part of that weight.", "The d shell of Y is wide enough to take in part of the neighbours' states, so its weight in the filled states and at the Fermi level can be too high.", "These states are calculated without spin–orbit coupling, which would split Ir 5d."], "structure": {"cell": {"a": 5.461, "b": 9.619, "c": 11.492}, "sites": [["Y", "8i", 0, 0, 0.3617], ["Ru", "8e", 0.25, 0.25, 0], ["Ir", "4a", 0, 0, 0], ["Ir", "8f", 0.25, 0.25, 0.25], ["B", "16m", 0, 0.1596, 0.1309]], "relaxed_in": "r²SCAN", "starting_structure": "a calculated one from the Open Quantum Materials Database"}, "values": {"filled_shells": {"Y 4d": {"electrons_per_atom": 1.9, "centre_eV": -2.83, "lower_mark_eV": -7.3, "upper_mark_eV": -0.5}, "Ru 4d": {"electrons_per_atom": 7.3, "centre_eV": -2.48, "lower_mark_eV": -6.0, "upper_mark_eV": -0.4}, "Ir 5d": {"electrons_per_atom": 7.8, "centre_eV": -3.81, "lower_mark_eV": -6.9, "upper_mark_eV": -1.3}, "B 2p": {"electrons_per_atom": 2.5, "centre_eV": -4.26, "lower_mark_eV": -6.8, "upper_mark_eV": -1.1}}, "states_at_the_fermi_level_per_eV_per_atom": 0.53, "mean_states_per_eV_per_atom_in_ranges_from_the_fermi_level": {"−1.5 to 0 eV": 0.69, "−0.3 to 0 eV": 0.63, "0 to 0.3 eV": 0.28, "0 to 1.5 eV": 0.27}, "shares_at_the_fermi_level_percent": {"Ru 4d": 42, "Ir 5d": 19, "B 2p": 17, "Y 4d": 14, "the rest": 8}, "states_at_the_fermi_level_per_eV_per_atom_of_its_element": {"Y 4d": 0.41, "Ru 4d": 1.25, "Ir 5d": 0.36, "B 2p": 0.25}}, "ground_state": {"method": "r²SCAN", "program": "our DFT code", "energy_above_hull_meV_per_atom": 0, "magnetic_order": "none"}, "notes_on_the_results": {"notes": ["Within 1.5 eV of the Fermi level the density of states, per eV and atom and averaged over about 0.1 eV, is highest (0.83) at −0.75 eV. Within 1.5 eV of the Fermi level it is lowest (0.16) at +0.35 eV."]}, "run_times": {"this_property": ["Our DFT code, r²SCAN single point with density of states (11 atoms, 8×8×8 k-mesh, 15×15×15 k-mesh for the density of states): 36 s on 16 vCPUs (AMD EPYC)."]}}